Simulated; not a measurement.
{"formula": "BaAu2SnTe4", "space_group": "I222", "property": "refractive index and optical absorption", "method": {"name": "r²SCAN with spin–orbit coupling, by independent particles, with the shift that would give HSE06's gap without the coupling, and without excitons, local fields or phonons", "program": "dft"}, "notes": ["Optical spectrum by independent particles, in the DFT code with r²SCAN and spin–orbit coupling, on the structure that r²SCAN+rVV10 relaxed, without excitons, local fields or phonons. Each transition is smeared by 0.1 eV, which limits how well an onset is placed.", "The remaining notes are on the crystal's structure and ground state.", "The ground state's two gaps alone don't show whether spin–orbit coupling has inverted the bands.", "Without spin–orbit coupling, a narrow gap in r²SCAN+rVV10 of a compound of Sb, Te, Hg or Tl can be too wide as well as too narrow."], "caution": "Some of these results are doubtful; see the notes after them.", "values": {"refractive_index_at_589_nm": null, "onset_of_direct_absorption_at_1_per_μm_eV": null}, "structure": {"cell": {"a": 7.363, "b": 8.464, "c": 8.786}, "sites": [["Ba", "2a", 0, 0, 0], ["Au", "4j", 0, 0.5, 0.167], ["Sn", "2c", 0, 0, 0.5], ["Te", "8k", 0.2199, 0.1892, 0.3184]], "relaxed_in": "r²SCAN+rVV10", "starting_structure": "a calculated one from the Alexandria database"}, "ground_state": {"method": "r²SCAN+rVV10", "program": "dft", "energy_above_hull_meV_per_atom": 37, "magnetic_order": "none"}, "notes_on_the_results": {"notes": ["Since the unshifted direct gap with the coupling is so narrow, none of the figures in these notes is given as a value.", "Every transition is moved up by 0.27 eV, which without the coupling would make the least direct gap 0.39 eV, as in HSE06. The coupling leaves r²SCAN's least direct gap as it is. It leaves r²SCAN's band gap as it is, so the band gap is taken as the 0.39 eV in HSE06.", "Averaged over polarisations, absorption reaches 1 per μm (10⁴ cm⁻¹) at 1.29 eV, which is 0.90 eV above the band gap of 0.39 eV, and 10 per μm at 1.76 eV. At 589 nm (2.10 eV) it is 15 per μm. Direct absorption that is under 1 per μm, but can still matter in a thick piece, begins at the least direct gap of 0.39 eV. The value at 589 nm is rough: near that height above the edge, a sum on this k-mesh without the coupling is up to 20% off the converged absorption. The absorption that is given below without the coupling is the converged one.", "Some polarisation reaches 1 per μm at 1.21 eV, and at 1.35 eV all of them do, a spread of 0.15 eV. By axis, it is first reached at 1.21 eV along a, 1.35 eV along b and 1.35 eV along c.", "Up to 7 eV, the mean ε₂, smoothed by 0.1 eV, has peaks of 9.8 at 3.0 eV and 12 at 4.5 eV.", "With the ions held, the mean permittivity is 10.10 in the static limit, for a long-wave index of 3.18 and a birefringence of 0.459. At 589 nm the mean refractive index is 3.76 (4.04 along a, 3.56 along b and 3.67 along c), with a birefringence of 0.481. That photon's energy lies above the direct gap, so the index there is the real part of a complex one, and can change fast with the wavelength. The mean index doesn't rise from 656 nm to 486, where it is 3.62 and 3.33, so it has no Abbe number.", "Sunlight (AM1.5G) offers 67.1 mA/cm² above the band gap of 0.39 eV, of which a film 500 nm thick on a mirror, with no reflection at its front, absorbs 44.9. With only the radiative loss of a perfect absorber with that gap, the film's efficiency would be 5.6%.", "Without the coupling, by the same functional and shift, absorption would reach 1 per μm at 1.34 eV, which is 0.95 eV above its band gap of 0.39 eV; the spread between polarisations would be 0.11 eV; at 589 nm the absorption would be 12 per μm and the index 3.55; the film's efficiency would be 5.4%.", "The shift exceeds the unshifted direct gap with the coupling, so the strength of the absorption near the edge is uncertain. The coupling could be strong enough here to have inverted the bands, which this crystal's symmetry wouldn't show. If it has, this isn't an ordinary insulator's spectrum. With the coupling the unshifted direct gap is under 0.15 eV. In this sum one k-point at so narrow a gap stands for its whole cell of the mesh, or is missed, so the absorption near the edge and the permittivity can be out several times over."], "on_the_method": {"known_error": "Our tests don't cover a spectrum that fails its checks."}}, "run_times": {"this_property": ["r²SCAN single point, 2 runs (8 atoms): 11 s (32 k-points) and 21 s (144 k-points) on 4 vCPUs (AMD EPYC).", "r²SCAN single point with band energies (8 atoms, 96 k-points, bands at 90 k-points): 20 s on 16 vCPUs (AMD EPYC).", "r²SCAN single point with band energies, 2 runs (8 atoms, 96 k-points): 19 s (bands at 11 k-points) and 24 s (bands at 15 k-points) on 4 vCPUs (AMD EPYC).", "HSE06 single point with band energies, 3 runs (8 atoms, 4×4×4 k-mesh): from 56 s (bands at 2 k-points) to 59 s (bands at 4 k-points) on 16 vCPUs (AMD EPYC), summing to 2.9 min.", "r²SCAN+SOC single point with band energies (8 atoms, 4×4×4 k-mesh, with a search for the band edges over many further k-points): 34 s on 16 vCPUs (AMD EPYC).", "r²SCAN+SOC ground state and band symmetries (8 atoms, 4×4×4 k-mesh): 56 s on 16 vCPUs (AMD EPYC).", "r²SCAN+SOC single point with independent-particle optics (8 atoms, 108 k-points, 2,916-point k-mesh for the optics, 106 empty bands): 23 min on 32 vCPUs (AMD EPYC).", "r²SCAN single point with independent-particle optics (8 atoms, 108 k-points, 2,916-point k-mesh for the optics, 53 empty bands): 4.4 min on 16 vCPUs (AMD EPYC).", "r²SCAN single point with independent-particle optics (8 atoms, 5×5×5 k-mesh, 53 empty bands, k·p interpolation between the k-points): 13 min on 4 vCPUs (AMD EPYC).", "Together these used 15 vCPU-hours."]}}